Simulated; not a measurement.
{"formula": "Cs2MnO4", "space_group": "Pnma", "property": "orbital make-up of the electronic states", "method": {"name": "r²SCAN+U (U = 1.7 eV on Mn), with Löwdin's projections of the states", "program": "our DFT code", "known_error": "In our tests on eleven compounds of Cr to Ni, VASP's U, which acts on other orbitals than our DFT code's, gave the d states 1 to 9 points more of the valence edge, in one made the lowest empty state another band's, and moved the d states' centre up by up to 0.4 eV and the anion's p down by up to 0.6 in the five where those were compared, while another choice of orbitals often changes a share by 10 to 60% of itself."}, "notes": ["Our DFT code projects the states on free atoms' orbitals, made orthogonal by Löwdin's method, and our own script averages over energy, so counts and shares are approximate.", "A shell's centre is the mean energy of the middle 80% of its filled states, over all its element's atoms, and its marks are the means around their 10% and 90% points. Its count includes its share of the bonds, so a formally empty shell has one too.", "What a shell has below the lowest energy that is counted, as in the 2s bands of N, O and F, is left out, so its count can be short.", "Energies are from the valence-band top, and states are counted down to −12 eV, or −17 for Cs 5p. A shell may have gaps between its marks, so its centre is a mean and needn't be a level. Weight in a distant band can pull a mark far out, and the centre too.", "The U lowers the filled states of the shell that it acts on and raises the empty ones, so these figures depend on its size.", "The shares of the highest filled and the lowest empty state are means over any states that are degenerate with them. Those within 0.3 eV can differ, since a flatter band nearby can outweigh that state.", "The rest of the states lies in shells that aren't named, such as most elements' outer s, or in no orbital, as between the atoms. Most metals' empty p shells aren't projected on, so their neighbours' counts and shares take in part of that weight.", "The empty d shell of Cs isn't projected on, so the other atoms' shares take in part of that weight.", "These states are calculated without spin–orbit coupling, which would split Cs 5p.", "The remaining notes are on the crystal's structure and ground state.", "In our tests on oxides, the gap in r²SCAN with a U missed measured ones by 0.5 eV on average, and was about as often too wide as too narrow.", "r²SCAN+U can choose the wrong magnetic order, or give one to a crystal that really has none."], "caution": "The crystal's structure or ground state is in some doubt; see the notes after the results.", "structure": {"cell": {"a": 8.427, "b": 6.303, "c": 11.138}, "sites": [["Cs", "4c", 0.0145, 0.25, 0.1938], ["Cs", "4c", 0.3325, 0.25, 0.9099], ["Mn", "4c", 0.2642, 0.25, 0.5807], ["O", "4c", 0.2079, 0.25, 0.4392], ["O", "4c", 0.4583, 0.25, 0.5855], ["O", "8d", 0.1929, 0.0386, 0.6478]], "relaxed_in": "r²SCAN+U (U = 1.7 eV on Mn)", "starting_structure": "a measured one from the Crystallography Open Database"}, "values": {"filled_shells": {"Cs 5p": {"electrons_per_atom": 5.9, "centre_eV": -7.61, "lower_mark_eV": -8.0, "upper_mark_eV": -6.6}, "Mn 3d": {"electrons_per_atom": 4.8, "centre_eV": -5.05, "lower_mark_eV": -6.0, "upper_mark_eV": -2.9}, "O 2p": {"electrons_per_atom": 4.8, "centre_eV": -3.21, "lower_mark_eV": -5.4, "upper_mark_eV": -1.7}}, "shares_within_0.3_eV_of_the_valence_band_top_percent": {"O 2p": 61, "Mn 3d": 35, "the rest": 4}, "shares_within_0.3_eV_of_the_conduction_band_bottom_percent": {"O 2p": 51, "Mn 3d": 44, "the rest": 4}, "shares_of_the_highest_filled_state_percent": {"O 2p": 63, "Mn 3d": 34, "the rest": 3}, "shares_of_the_lowest_empty_state_percent": {"O 2p": 48, "Mn 3d": 45, "the rest": 6}, "other_spins_edge_below_the_valence_band_top_eV": 1.59, "other_spins_edge_above_the_conduction_band_bottom_eV": 0.89, "top_and_bottom_have_opposite_spins": false}, "ground_state": {"method": "r²SCAN+U", "program": "our DFT code", "energy_above_hull_meV_per_atom": 0, "magnetic_order": "ferromagnetic", "kind_of_order_is_decided_in_this_method": false}, "notes_on_the_results": {"notes": ["The highest energy at which Cs 5p holds most of the states is −7.15 eV, and the next band begins 1.15 eV above that.", "The remaining notes are on the crystal's structure and ground state.", "The magnetic order is undecided, since the lowest states are too close to rank with confidence.", "The gap depends on the order: in r²SCAN+U and on the same k-points, another state, with opposed spins and no net moment, has a gap that is 0.20 eV wider.", "The electrons with a U may settle in several states, and this is the lowest that a search found in this cell."]}, "run_times": {"this_property": ["Our DFT code, r²SCAN+U single point with density of states (28 atoms, 60 k-points, 315-point k-mesh for the density of states, spin-polarised): 2.5 min on 16 vCPUs (Intel Xeon)."]}}